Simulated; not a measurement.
{"material": "Ba(110) on TiN(110) (rock salt structure)", "family": "metal films on conducting carbides and nitrides", "design": {"metal": "Ba(110)", "substrate": "TiN(110)"}, "interface": "Ba(110) on TiN(110) (rock salt structure)", "metal_structure": "bcc", "model": "A clean film on a clean face, at 0 K. It is strained to a common cell with at least six of its atoms to a layer, and never to a smaller one or a multiple of that, even where the two lattices match, so it usually meets the face at many different sites. The work of adhesion is the work to part them, or twice the metal's surface energy if that is less. The contact angle follows from it by the Young–Dupré equation.", "method": "r²SCAN+rVV10 with PAW at 450 eV, in the DFT code. The learned potential PET-MAD searched for the face's reconstruction and the film's placing, and DFT relaxed the lowest that it found, with the ceramic's lower half held and the film's outer layers rigid. There is no dipole correction. Each material's crystal and surface energy, and an insulator's band edges, were calculated once beforehand, and aren't among this design's timed runs.", "check_against_measurements": {"summary": "The work of adhesion was compared with published wetting, mostly read at second hand (Samsonov 1980, Xiao 1996, Nicholas 1998, Frage 2002, and others). Nearly all is of liquid drops, whose works were divided by 0.78, the median ratio of the liquids' measured tensions to the calculated surface energies. Only six pairs on these crystals were scored, too few for a verdict. Changes between Ag, Cu, Co and Ni on TiN were 0.89 J/m² off, against 1.68 for predicting none. The one change of substrate was 2.7 J/m² off, against a single doubtful angle for Co on ZrN, so the least change is supported only for a change of metal. On TiN and TiC, Ag, Cu, Co and Sn came out 0.5 to 1.2 J/m² too high. Pairs that reacted in the laboratory or were disputed were left out, though some are allowed here, such as Co on TiC. The angle was not scored, and the height is unchecked. Those six are all on the rock salt structure. Two that were found later, Cu on Mo₂C and Ag on Ti₂SnC, were missed by 0.1 and 0.2 J/m². The second was calculated to wet fully, so its value is just twice silver's surface energy. The other structures are unchecked, as are films of Sb, Bi and compounds.", "properties": {"work of adhesion": {"bar": "missed, with an error in a change of 1.30 J/m² where at most 0.45 was allowed, on 4 independent changes where 8 were needed", "least_change_taken_as_resolved": "1.5 J/m²"}}}, "known_limit": "The work to part is the strained film's, while the metal's surface energy is the unstrained one. The contact angle, the cap on the work of adhesion and any interface energy therefore mix the two, and may be biased where the strain changes the film's area by over 5%, as it does in this cell. The size of that bias wasn't calculated.", "caution": "Some of these results are doubtful; see the notes after them.", "work_of_adhesion_J_per_m2": 0.8, "work_to_part_J_per_m2": 2.15, "work_to_part_before_sides_relax_J_per_m2": 2.38, "work_to_part_by_PET_MAD_J_per_m2": 1.97, "contact_angle_degrees": 0, "metal_surface_energy_J_per_m2": 0.4, "ceramic_surface_energy_mean_of_both_faces_J_per_m2": 3.23, "first_layer_above_highest_ceramic_atom_angstrom": 2.35, "first_layer_to_nearest_ceramic_atom": {"Ba–Ti": {"least_angstrom": 3.37, "mean_angstrom": 3.43}, "Ba–N": {"least_angstrom": 2.58, "mean_angstrom": 2.63}}, "area_angstrom2": 101.0, "film_principal_strains": [0.0098, -0.0605], "angle_as_laid_between_film_shortest_in_plane_bond_and_face_shortest_repeat_degrees": 31.2, "k_mesh": [3, 3, 1], "structure_relaxed_by_PET_MAD": {"cell_angstrom": [[-8.963, -4.225, 0.0], [5.975, -8.45, 0.0], [0.0, 0.0, 31.877]], "elements": ["Ti", "Ti", "Ti", "Ti", "Ti", "Ti", "Ti", "Ti", "N", "N", "N", "N", "N", "N", "N", "N", "Ti", "Ti", "Ti", "Ti", "Ti", "Ti", "Ti", "Ti", "N", "N", "N", "N", "N", "N", "N", "N", "Ti", "Ti", "Ti", "Ti", "Ti", "Ti", "Ti", "Ti", "N", "N", "N", "N", "N", "N", "N", "N", "Ti", "Ti", "Ti", "Ti", "Ti", "Ti", "Ti", "Ti", "N", "N", "N", "N", "N", "N", "N", "N", "Ti", "Ti", "Ti", "Ti", "Ti", "Ti", "Ti", "Ti", "N", "N", "N", "N", "N", "N", "N", "N", "Ti", "Ti", "Ti", "Ti", "Ti", "Ti", "Ti", "Ti", "N", "N", "N", "N", "N", "N", "N", "N", "Ba", "Ba", "Ba", "Ba", "Ba", "Ba", "Ba", "Ba", "Ba", "Ba", "Ba", "Ba", "Ba", "Ba", "Ba", "Ba", "Ba", "Ba", "Ba", "Ba", "Ba", "Ba", "Ba", "Ba"], "positions_angstrom": [[-4.482, -2.113, 5.639], [-1.494, -6.338, 5.639], [-1.494, -2.113, 5.639], [1.494, -6.338, 5.639], [1.494, -2.113, 5.639], [-1.494, -10.564, 5.639], [4.481, -6.338, 5.639], [-4.482, -6.338, 5.639], [-4.482, -4.224, 5.5], [-1.494, -8.45, 5.5], [-1.494, -4.224, 5.5], [1.494, -8.45, 5.5], [1.494, -4.224, 5.5], [-7.469, -4.224, 5.5], [4.481, -8.45, 5.5], [-4.482, -8.45, 5.5], [-5.976, -4.225, 6.86], [-2.988, -8.45, 6.86], [-2.988, -4.225, 6.86], [-0.001, -8.45, 6.86], [-0.001, -4.225, 6.86], [5.974, -8.45, 6.86], [2.987, -8.45, 6.86], [2.987, -4.225, 6.86], [-0.0, -10.563, 6.949], [-2.988, -6.338, 6.949], [-2.988, -2.113, 6.949], [-0.0, -6.338, 6.949], [-0.0, -2.113, 6.949], [-2.988, -10.563, 6.949], [2.988, -6.338, 6.949], [-5.975, -6.338, 6.949], [-4.482, -2.112, 8.447], [-1.494, -6.338, 8.447], [-1.494, -2.112, 8.447], [1.494, -6.338, 8.447], [1.494, -2.112, 8.447], [-1.494, -10.563, 8.447], [4.481, -6.338, 8.447], [-4.482, -6.338, 8.447], [-4.482, -4.225, 8.447], [-1.494, -8.45, 8.447], [-1.494, -4.225, 8.447], [1.494, -8.45, 8.447], [1.494, -4.225, 8.447], [-7.469, -4.225, 8.447], [4.481, -8.45, 8.447], [-4.482, -8.45, 8.447], [-5.974, -4.217, 9.961], [-2.987, -8.441, 9.957], [-2.99, -4.224, 9.968], [-0.002, -8.45, 9.969], [-0.005, -4.232, 9.959], [-0.002, 0.001, 9.931], [2.98, -8.46, 9.959], [2.984, -4.226, 9.935], [0.007, -10.56, 9.964], [-2.982, -6.335, 9.963], [-2.995, -2.115, 9.964], [-0.006, -6.34, 9.962], [-0.006, -2.114, 9.944], [-2.981, -10.558, 9.944], [2.98, -6.342, 9.944], [-5.97, -6.335, 9.944], [1.485, -10.566, 11.569], [-1.496, -6.337, 11.558], [-1.515, -2.119, 11.529], [1.468, -6.351, 11.534], [1.492, -2.115, 11.508], [-1.475, -10.552, 11.531], [4.475, -6.34, 11.502], [-4.472, -6.333, 11.53], [-4.49, -4.223, 11.47], [-1.498, -8.444, 11.47], [-1.492, -4.232, 11.468], [1.494, -8.463, 11.473], [1.499, -4.234, 11.437], [-7.472, -4.224, 11.433], [4.484, -8.455, 11.434], [-4.492, -8.451, 11.435], [-5.996, -4.242, 12.826], [-3.01, -8.442, 12.813], [-2.991, -4.227, 12.85], [-0.002, -8.452, 12.86], [0.016, -4.219, 12.816], [0.003, 0.013, 12.763], [3.005, -8.461, 12.818], [2.985, -4.244, 12.778], [-0.028, -10.564, 13.006], [-3.016, -6.343, 12.991], [-2.966, -2.115, 13.0], [0.019, -6.34, 12.996], [0.019, -2.12, 12.882], [-3.013, -10.561, 12.874], [3.005, -6.347, 12.886], [-5.997, -6.335, 12.896], [-6.871, -10.631, 15.31], [-5.083, -6.528, 15.319], [-3.899, -14.61, 15.259], [-2.06, -10.523, 15.253], [-10.457, -10.441, 15.228], [-7.467, -14.931, 15.28], [-9.177, -12.325, 19.177], [-8.172, -8.066, 19.172], [-5.555, -14.005, 19.399], [-4.535, -9.81, 19.305], [-3.528, -5.552, 19.396], [-1.178, -12.347, 19.205], [-6.822, -11.088, 22.835], [-5.826, -6.863, 22.835], [-3.336, -13.201, 22.835], [-2.341, -8.976, 22.835], [-10.308, -8.976, 22.835], [-7.818, -15.313, 22.835], [-9.063, -12.145, 26.377], [-8.067, -7.919, 26.377], [-5.577, -14.257, 26.377], [-4.581, -10.032, 26.377], [-3.586, -5.807, 26.377], [-1.096, -12.145, 26.377]]}, "structure_relaxed_by_DFT": {"cell_angstrom": [[-8.963, -4.225, 0.0], [5.975, -8.45, 0.0], [0.0, 0.0, 31.877]], "elements": ["Ti", "Ti", "Ti", "Ti", "Ti", "Ti", "Ti", "Ti", "N", "N", "N", "N", "N", "N", "N", "N", "Ti", "Ti", "Ti", "Ti", "Ti", "Ti", "Ti", "Ti", "N", "N", "N", "N", "N", "N", "N", "N", "Ti", "Ti", "Ti", "Ti", "Ti", "Ti", "Ti", "Ti", "N", "N", "N", "N", "N", "N", "N", "N", "Ti", "Ti", "Ti", "Ti", "Ti", "Ti", "Ti", "Ti", "N", "N", "N", "N", "N", "N", "N", "N", "Ti", "Ti", "Ti", "Ti", "Ti", "Ti", "Ti", "Ti", "N", "N", "N", "N", "N", "N", "N", "N", "Ti", "Ti", "Ti", "Ti", "Ti", "Ti", "Ti", "Ti", "N", "N", "N", "N", "N", "N", "N", "N", "Ba", "Ba", "Ba", "Ba", "Ba", "Ba", "Ba", "Ba", "Ba", "Ba", "Ba", "Ba", "Ba", "Ba", "Ba", "Ba", "Ba", "Ba", "Ba", "Ba", "Ba", "Ba", "Ba", "Ba"], "positions_angstrom": [[-4.482, -2.113, 5.639], [-1.494, -6.338, 5.639], [-1.494, -2.113, 5.639], [1.494, -6.338, 5.639], [1.494, -2.113, 5.639], [-1.494, -10.564, 5.639], [4.481, -6.338, 5.639], [-4.482, -6.338, 5.639], [-4.482, -4.224, 5.5], [-1.494, -8.45, 5.5], [-1.494, -4.224, 5.5], [1.494, -8.45, 5.5], [1.494, -4.224, 5.5], [-7.469, -4.224, 5.5], [4.481, -8.45, 5.5], [-4.482, -8.45, 5.5], [-5.976, -4.225, 6.86], [-2.988, -8.45, 6.86], [-2.988, -4.225, 6.86], [-0.001, -8.45, 6.86], [-0.001, -4.225, 6.86], [5.974, -8.45, 6.86], [2.987, -8.45, 6.86], [2.987, -4.225, 6.86], [-0.0, -10.563, 6.949], [-2.988, -6.338, 6.949], [-2.988, -2.113, 6.949], [-0.0, -6.338, 6.949], [-0.0, -2.113, 6.949], [-2.988, -10.563, 6.949], [2.988, -6.338, 6.949], [-5.975, -6.338, 6.949], [-4.482, -2.112, 8.447], [-1.494, -6.338, 8.447], [-1.494, -2.112, 8.447], [1.494, -6.338, 8.447], [1.494, -2.112, 8.447], [-1.494, -10.563, 8.447], [4.481, -6.338, 8.447], [-4.482, -6.338, 8.447], [-4.482, -4.225, 8.447], [-1.494, -8.45, 8.447], [-1.494, -4.225, 8.447], [1.494, -8.45, 8.447], [1.494, -4.225, 8.447], [-7.469, -4.225, 8.447], [4.481, -8.45, 8.447], [-4.482, -8.45, 8.447], [-5.972, -4.221, 9.974], [-2.985, -8.446, 9.969], [-2.988, -4.225, 9.982], [0.0, -8.45, 9.985], [-0.003, -4.23, 9.972], [-0.001, 0.001, 9.957], [2.984, -8.454, 9.97], [2.988, -4.225, 9.958], [0.004, -10.56, 9.958], [-2.984, -6.334, 9.955], [-2.993, -2.116, 9.956], [-0.004, -6.34, 9.957], [-0.003, -2.115, 9.941], [-2.984, -10.56, 9.94], [2.983, -6.34, 9.94], [-5.972, -6.335, 9.941], [1.492, -10.565, 11.54], [-1.493, -6.336, 11.534], [-1.5, -2.126, 11.515], [1.487, -6.355, 11.52], [1.494, -2.113, 11.496], [-1.488, -10.546, 11.519], [4.48, -6.338, 11.49], [-4.478, -6.324, 11.516], [-4.482, -4.221, 11.467], [-1.493, -8.445, 11.468], [-1.495, -4.23, 11.466], [1.492, -8.456, 11.469], [1.493, -4.23, 11.436], [-7.468, -4.221, 11.435], [4.481, -8.456, 11.431], [-4.483, -8.445, 11.432], [-5.998, -4.22, 12.803], [-3.013, -8.432, 12.79], [-2.988, -4.226, 12.833], [-0.001, -8.45, 12.844], [0.02, -4.231, 12.8], [-0.001, 0.01, 12.76], [3.011, -8.467, 12.794], [2.988, -4.236, 12.764], [-0.021, -10.565, 12.978], [-3.006, -6.34, 12.967], [-2.969, -2.11, 12.972], [0.017, -6.336, 12.972], [0.01, -2.111, 12.882], [-2.998, -10.566, 12.882], [2.996, -6.334, 12.888], [-5.985, -6.342, 12.887], [-6.677, -10.649, 15.395], [-5.292, -6.379, 15.393], [-3.71, -14.736, 15.359], [-2.249, -10.487, 15.354], [-10.455, -10.517, 15.223], [-7.475, -14.843, 15.243], [-9.09, -12.271, 19.198], [-8.082, -8.029, 19.19], [-5.533, -14.136, 19.289], [-4.506, -9.904, 19.245], [-3.484, -5.662, 19.283], [-1.109, -12.298, 19.214], [-6.817, -11.07, 22.797], [-5.821, -6.844, 22.797], [-3.331, -13.182, 22.797], [-2.336, -8.957, 22.797], [-10.302, -8.957, 22.797], [-7.813, -15.295, 22.797], [-9.058, -12.126, 26.339], [-8.062, -7.901, 26.339], [-5.572, -14.238, 26.339], [-4.576, -10.013, 26.339], [-3.58, -5.788, 26.339], [-1.091, -12.126, 26.339]]}, "work_of_adhesion_is_capped": "The calculated work to part is larger than the metal's own work of cohesion, so the work of adhesion is the latter. The work to part is the interface's, and a margin of under about 0.1 J/m² doesn't settle which would break first.", "notes_on_the_results": {"warnings": ["The first layer's atoms have moved sideways against one another by 1.0 Å in rms, so that layer has turned or rearranged under the rest of the film, and the results are for that structure. In PET-MAD this placing takes 1.97 J/m² to part, against a median of 1.96 for all 16."]}, "run_times": ["search of a film's placings with PET-MAD (120 atoms): 76 s on 16 vCPUs (Intel Xeon).", "r²SCAN+rVV10 relaxation of a slab, 5 runs (24 to 120 atoms): 25 to 403 s each on 16 vCPUs (AMD EPYC, Intel Xeon)."]}